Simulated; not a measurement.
{"formula": "SrAg2GeF8", "space_group": "P2/m", "property": "elastic stiffness", "method": {"name": "r²SCAN, from the stresses under strains of about 1% with the atoms relaxed, at 0 K", "program": "dft", "known_error": "In our tests of r²SCAN on semiconductors and insulators without moments, the bulk modulus was typically 6% from the measured one (167 crystals), and the shear modulus 4%, mostly too high (57)."}, "notes": ["The constants are the independent ones, in Voigt's notation, with x along a and y in the plane of a and b.", "The first three moduli are a polycrystal's, as Hill's means of Reuss's and Voigt's bounds, and they give the sound speeds and the Debye temperature. The hydrostatic bulk modulus is a single crystal's, in the limit of zero pressure. The minimum conductivity is Cahill's estimate of what vibrations alone would carry in the same solid fully disordered, at high temperature, and isn't the crystal's.", "An elastically stable crystal can still have unstable vibrations.", "The remaining notes are on the crystal's structure and ground state.", "r²SCAN puts Cu's and Ag's filled d levels too high, so such a compound's gap is typically 1 to 2 eV too narrow, and can close."], "structure": {"cell": {"a": 4.37, "b": 7.218, "c": 5.602, "beta": 96.47}, "sites": [["Ag", "2i", 0, 0.2575, 0], ["Sr", "1g", 0.5, 0, 0.5], ["Ge", "1h", 0.5, 0.5, 0.5], ["F", "2m", -0.0013, 0, 0.2587], ["F", "2n", 0.1477, 0.5, 0.3045], ["F", "4o", 0.3754, 0.3146, 0.6866]], "relaxed_in": "r²SCAN", "starting_structure": "a calculated one from the Alexandria database"}, "values": {"bulk_modulus_GPa": 45.7, "shear_modulus_GPa": 15.6, "young_modulus_GPa": 42.1, "poisson_ratio": 0.35, "elastically_stable": true, "elastic_constants_GPa": {"C11": 70.7, "C12": 40.6, "C13": 24.9, "C22": 113, "C23": 43.0, "C33": 71.3, "C44": 12.0, "C55": 11.4, "C66": 15.6, "C15": -8.3, "C25": -3.3, "C35": -11.8, "C46": -3.2}, "density_g_per_cm3": 4.99, "hydrostatic_bulk_modulus_GPa": 39.0, "bulk_modulus_bounds_GPa": [39.0, 52.4], "shear_modulus_bounds_GPa": [13.7, 17.6], "universal_anisotropy_index": 1.8, "bulk_over_shear_modulus": 2.93, "young_moduli_along_x_y_z_GPa": [51.4, 73.1, 44.9], "linear_compressibilities_along_x_y_z_per_TPa": [12.0, 0.03, 13.6], "longitudinal_sound_speed_km_per_s": 3.65, "transverse_sound_speed_km_per_s": 1.77, "mean_sound_speed_km_per_s": 1.99, "debye_temperature_K": 242, "minimum_lattice_thermal_conductivity_W_per_m_K": 0.67}, "ground_state": {"method": "r²SCAN", "program": "dft", "energy_above_hull_meV_per_atom": 69, "magnetic_order": "none"}, "run_times": {"this_property": ["r²SCAN relaxation in a fixed cell for the elastic constants, 9 runs (12 atoms, 120 k-points): from 8 s (2 steps) to 19 s (5 steps) on 16 vCPUs (AMD EPYC), summing to 2.1 min."]}}